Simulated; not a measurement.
{"formula": "Pd5Au", "space_group": "C2/m", "property": "Bader charges", "method": {"name": "r²SCAN, with Bader's analysis of the density", "program": "our DFT code", "known_error": "In our tests on over 100 crystals, our DFT code's and VASP's mean charges of an element differed by 0.01 e in the median, and by about 0.3 e at most, in perchlorates, where our DFT code's match a calculation with all the electrons."}, "notes": ["A Bader charge is not an oxidation state: in a salt it's usually smaller, and in an alloy it also counts how the atoms share the space.", "Our own script averages the atoms' charges, and gives any maximum of the density on a bond between two like atoms of a non-metal or metalloid to those atoms.", "Electrons between the atoms, as in an electride, count as an atom's unless the density has a maximum there.", "The values leave out spin–orbit coupling."], "caution": "The crystal's structure or ground state is in some doubt; see the notes after the results.", "values": {"mean_charges_e": {"Pd": 0.03, "Au": -0.16}, "mean_basin_volumes_Å3": {"Pd": 15.0, "Au": 17.0}}, "structure": {"cell": {"a": 4.832, "b": 8.381, "c": 4.83, "beta": 109.33}, "sites": [["Pd", "2a", 0, 0, 0], ["Pd", "4g", 0, 0.3318, 0], ["Pd", "4h", 0, 0.1664, 0.5], ["Au", "2d", 0, 0.5, 0.5]], "relaxed_in": "r²SCAN", "starting_structure": "a calculated one from the Alexandria database"}, "ground_state": {"method": "r²SCAN", "program": "our DFT code", "energy_above_hull_meV_per_atom": 7, "magnetic_order": "ferromagnetic"}, "notes_on_the_results": {"notes": ["The remaining notes are on the crystal's structure and ground state.", "DFT often gives a metal weak moments that the real one lacks, so this one's may not be real."]}, "run_times": {"this_property": ["Our DFT code, r²SCAN single point with Bader charges (6 atoms, 10×10×10 k-mesh, spin-polarised): 46 s on 16 vCPUs (AMD EPYC)."]}}